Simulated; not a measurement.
{"formula": "Ni3Cu", "space_group": "C2/m", "property": "surface energy and work function", "of": {"face": "(0 0 1)", "termination": "half a plane of Cu, with Ni at 1.07 Å beneath it as cut"}, "method": {"name": "r²SCAN on a slab", "program": "dft", "known_error": "In our r²SCAN tests on four faces of Fe and Ni, work functions were 0.25 to 1.0 eV too low, and Fe's mean surface energy matched measurement; other magnets' are untested."}, "notes": ["The slab was started in the crystal's magnetic order, and no other was tried at the face.", "The surface stress is rough: in our test on one face of a metal, it went from 0.8 to 1.9 N/m with the mesh and the thickness.", "The moments are sizes, for each element's outermost atoms, however deep those lie. Each is within a sphere whose radius is about 0.4 of its atom's shortest bond, so a change in that bond at the face changes the value by that alone.", "The cut leaves half of one plane on each side, and a face that ends in a whole plane can have very different values.", "The cut breaks 49.2 Ni–Cu (2.47 to 2.49 Å) and 19.7 Ni–Ni (2.50 Å) bonds per nm², for the two new faces together.", "The slab is bare and stoichiometric. A learned potential (PET-OMat) chose its cut and starting positions, from which r²SCAN relaxed it. A reconstruction may have been missed, and no other thickness was tried.", "The remaining notes are on the crystal's structure and ground state.", "r²SCAN can give a metal moments that are too large, or that the real one lacks, and can choose the wrong order."], "caution": "The crystal's structure or ground state is in some doubt; see the notes after the results.", "values": {"surface_energy_J_per_m2": 2.29, "work_function_eV": 4.63, "tensile_surface_stress_averaged_over_directions_N_per_m": 1.7, "outer_atoms_move_out_from_slab_middle_A": {"Cu": -0.08}, "moment_within_spheres_of_topmost_atoms_μB": {"Ni": 0.83}, "their_moment_within_spheres_in_the_crystal_μB": {"Ni": 0.7}}, "structure": {"cell": {"a": 8.217, "b": 2.471, "c": 4.291, "beta": 100.14}, "sites": [["Ni", "2a", 0, 0, 0], ["Ni", "4i", 0.2522, 0, 0.7542], ["Cu", "2d", 0, 0.5, 0.5]], "relaxed_in": "r²SCAN", "starting_structure": "a calculated one from the Alexandria database", "slab": {"atoms": 24, "thickness_A": 12.7, "surface_cell": {"a": 2.47, "b": 8.22, "gamma": 90.0}}}, "ground_state": {"method": "r²SCAN", "program": "dft", "energy_above_hull_meV_per_atom": 38, "magnetic_order": "ferromagnetic"}, "notes_on_the_results": {"notes": ["Another cut of this face gives 2.27 J/m², as the mean of its two sides.", "The remaining notes are on the crystal's structure and ground state.", "Another structure of this formula, one from Alexandria in space group R-3m, lies 12 meV per atom below the crystal."]}, "run_times": {"this_property": ["The learned potential PET-OMat, first guess at the structure, which DFT may not use (4 atoms): 7 s on 4 vCPUs (Intel Xeon).", "The learned potential PET-OMat, screening and relaxations of candidate slabs, 4 runs (at most 96 atoms): from 30 s (1 face) to 65 s (13 faces) on 16 vCPUs (AMD EPYC), summing to 2.6 min.", "r²SCAN relaxation in a fixed cell, 5 runs (spin-polarised, cell with vacuum, 4 steps): from 33 s (12 atoms, 135 k-points) to 2.0 min (32 atoms, 60 k-points) on 16 vCPUs (AMD EPYC), summing to 6.1 min.", "r²SCAN single point, 10 runs (spin-polarised): from 34 s (4 atoms, 4,620 k-points) to 2.7 min (32 atoms, 132 k-points, cell with vacuum) on 16 vCPUs (AMD EPYC), summing to 13 min.", "Together these used 5.8 vCPU-hours.", "These runs were for 5 cuts of its faces together."]}}